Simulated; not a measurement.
{"formula": "MnTaV2O8", "space_group": "Cmmm", "property": "refractive index and optical absorption", "method": {"name": "r²SCAN+U by independent particles, moved to HSE06's gap, without excitons, local fields, phonons or spin–orbit coupling", "program": "dft", "known_error": "We have no test on magnets, and in our tests on 54 other crystals with direct gaps over 1.2 eV, it missed the refractive index measured below the gap by 3% on average."}, "notes": ["HSE06 can hold up moments and open a false gap in a compound that is really a metal, as many with one d electron or a mixed valence are.", "The onsets share the error of HSE06's gap. In our tests on 44 magnetic insulators of 3d metals, HSE06 missed the measured gap, mostly an edge of absorption, by 0.7 eV on average, and was usually too wide.", "Coordinates of k are in the reciprocal axes of the conventional cell.", "The remaining notes are on the crystal's structure and ground state.", "In our tests on oxides, the gap in r²SCAN with a U missed measured ones by 0.5 eV on average, and was about as often too wide as too narrow.", "r²SCAN+U can choose the wrong magnetic order, or give one to a crystal that really has none."], "caution": "Some of these results are doubtful; see the notes after them.", "structure": {"cell": {"a": 6.422, "b": 6.388, "c": 6.09}, "sites": [["Mn", "2a", 0, 0, 0], ["Ta", "2d", 0, 0, 0.5], ["V", "4l", 0, 0.5, 0.2437], ["O", "4i", 0, 0.3053, 0], ["O", "4j", 0, 0.306, 0.5], ["O", "8o", 0.2075, 0, 0.2588]], "relaxed_in": "r²SCAN+U (U = 1.7 eV on Mn and 1 eV on V)", "starting_structure": "a calculated one from the Alexandria database"}, "values": {"refractive_index_at_long_wavelengths": 2.64, "electronic_permittivity": 6.99, "refractive_index_at_589_nm": 3.05, "refractive_index_at_589_nm_by_polarisation": {"along a": 3.27, "along b": 3.1, "along c": 2.77}, "birefringence_at_long_wavelengths": 0.249, "birefringence_at_589_nm": 0.501, "abbe_number": null, "onset_of_direct_absorption_at_1_per_μm_eV": 2.25, "onset_above_band_gap_eV": 0.27, "onset_of_direct_absorption_at_10_per_μm_eV": 2.55, "direct_absorption_at_589_nm_per_μm": 0, "efficiency_of_an_ideal_solar_cell_0.5_μm_thick_by_direct_absorption_percent": 14.9}, "ground_state": {"method": "r²SCAN+U", "program": "dft", "energy_above_hull_meV_per_atom": 47, "magnetic_order": "ferromagnetic"}, "notes_on_the_results": {"notes": ["Every transition is moved up by 1.56 eV, which makes the least direct gap 2.20 eV, as in HSE06. The band gap in HSE06 is 1.98 eV, and without phonons nothing is absorbed between the two.", "The transition across r²SCAN+U's least direct gap, at the zone-boundary point k = (0.5, 0.5, 0.5), is forbidden or nearly so: its Kane energy 2|p|²/m is under 0.01 eV. No transition at that point up to 3.0 eV higher has a mean Kane energy of 1 eV.", "Some polarisation reaches 1 per μm at 2.24 eV, and at 2.43 eV all of them do, a spread of 0.20 eV. By axis, it is first reached at 2.24 eV along a, 2.24 eV along b and 2.43 eV along c.", "Up to 9 eV, the mean ε₂, smoothed by 0.1 eV, has peaks of 11 at 3.0 eV, 6.4 at 5.5 eV and 6.5 at 7.6 eV.", "The mean index rises by 0.8019 from 656 to 486 nm, for an Abbe number of 2.6, which doesn't count, since the crystal absorbs at or near those wavelengths.", "Sunlight (AM1.5G) offers 15.0 mA/cm² above the band gap of 1.98 eV, of which a film 500 nm thick on a mirror, with no reflection at its front, absorbs 9.7 by direct transitions. With only the radiative loss of a perfect absorber with that gap, a film's efficiency would be 14.9%. That is as uncertain as the absorption near the edge.", "The shift exceeds the gap that it corrects, so the strength of the absorption near the edge is uncertain. Where that absorption is strong, the index is uncertain too, even at long wavelengths. In a magnet one shift for all transitions is crude, and those within an ion's own shell, which colour many such crystals, are missing.", "The remaining notes are on the crystal's structure and ground state.", "The gap depends on the magnetic order: on the k-points of the final runs in r²SCAN+U, an order with opposed spins at +5.5 meV per Mn or V atom has a gap about 0.5 eV wider than the given order's."]}, "run_times": {"this_property": ["HSE06 single point with band energies (12 atoms, 64 k-points, bands at 2 k-points, spin-polarised): 21 s on 16 vCPUs (AMD EPYC).", "r²SCAN+U single point with independent-particle optics (12 atoms, 288 k-points, 144-point k-mesh for the optics, 105 bands, k·p interpolation between the k-points, spin-polarised): 2.2 min on 4 vCPUs (AMD EPYC).", "r²SCAN+U single point with independent-particle optics (12 atoms, 288 k-points, 1 k-point for the optics, 36 empty bands, spin-polarised): 67 s on 4 vCPUs (AMD EPYC).", "Together these used 19 vCPU-minutes."]}}